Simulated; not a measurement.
{"formula": "CuV2S4", "space_group": "Fd-3m", "property": "relaxed structure and ground state", "method": {"name": "SCAN", "program": "VASP 6.6.1", "in_general": "The crystal is relaxed with density functional theory in VASP, a plane-wave PAW code, using SCAN, a meta-GGA functional, with spin. DFT starts from a learned potential's guess (PET-MAD or PET-OMat) where that lies near the starting structure, and from the starting structure too where the guess goes far. A few collinear magnetic orders are tried wherever a moment survives, and the relaxation keeps the starting symmetry unless such an order lowers it. All this is at 0 K, for perfectly ordered crystals, without zero-point energy, spin–orbit coupling, a Hubbard U or long-range dispersion forces. VASP gives the energies, forces and stresses, and our own optimiser moves the atoms and the cell, with the stress corrected for the finite cutoff.", "caveats": ["The ground state's runs didn't search the filling of the open d or f shell, so a state of lower energy, perhaps with a gap, may have been missed."]}, "notes": ["The V ions lie on a symmetry axis with their d level partly filled, and no run started from a Jahn–Teller distortion that alternates from ion to ion. So SCAN could have missed a gap that needs such a distortion, or an order of the orbitals or charges."], "values": {"volume_Å3_per_atom": 17.01, "density_g_per_cm3": 4.1, "formation_energy_eV_per_atom": -0.988, "band_gap_eV": 0.0, "magnetic_order": "ferromagnetic", "net_spin_moment_μB_per_formula_unit": 3.0, "largest_atomic_spin_moment_μB": 1.46}, "structure": {"origin_choice": 2, "cell": {"a": 9.839}, "sites": [["Cu", "8a", 0.125, 0.125, 0.125], ["V", "16d", 0.5, 0.5, 0.5], ["S", "32e", 0.2557, 0.2557, 0.2557]], "relaxed_in": "SCAN", "starting_structure": "a calculated one from the Materials Project", "before_relaxation": {"space_group": "Fd-3m", "origin_choice": 2, "cell": {"a": 9.872}, "sites": [["Cu", "8a", 0.125, 0.125, 0.125], ["V", "16d", 0.5, 0.5, 0.5], ["S", "32e", 0.2561, 0.2561, 0.2561]]}}, "notes_on_the_results": {"notes": ["Relaxed CuV₂S₄: space group Fd-3m, 14 atoms in the primitive cell, 17.01 Å³ per atom, 4.10 g/cm³", "Neighbours: Cu has 4 S at 2.23 Å [CuS₄ tetrahedron]. V has 6 S at 2.41 Å [VS₆ octahedron]. S has 1 Cu at 2.23 Å and 3 V at 2.41 Å. The shortest V–V distance is 3.48 Å.", "Formation energy: −0.988 eV per atom, from fcc Cu (space group Fm-3m), bcc V (space group Im-3m, ferromagnetic in SCAN, unlike the real metal) and orthorhombic S₈ (space group Fddd).", "Magnetism: ferromagnetic, with a net moment of 3.00 μB per formula unit (μ₀M = 0.294 T). The moments within atomic spheres, whose radii are about 0.4 of each atom's shortest bond and so grow with it, are Cu −0.12, V 1.46, S −0.08 μB.", "This is the lowest state found from six collinear starts. On the structure relaxed from parallel spins, rougher runs with fewer k-points give the states these energies in meV per V, by the share of V–V pairs that are opposed: parallel, 0; 2/3 at 3.48 Å and 2/3 at 6.03 Å, +11.0; 1/4 at 3.48 Å and half at 6.03 Å, +24; 1/3 at 3.48 Å and 2/3 at 6.03 Å, +27. With each relaxed and with the full k-points, the best other state lies 4.8 meV per V higher. The list leaves out further states, from +39 up.", "Band gap (SCAN): none, so it is a metal. The density of states at the Fermi level, averaged over about 0.1 eV, is 0.46 per eV per atom. Its spin polarisation is 98%, in favour of the majority spin. It is on the verge of being a half-metal, and isn't counted as one: the minority spin has a gap of 0.37 eV, with the Fermi level within 0.05 eV of its lower edge."]}, "run_times": {"this_calculation": ["VASP, SCAN single point, 4 runs (14 atoms, light settings): from 3.7 min (3×3×3 k-mesh, spin-polarised) to 9.2 min (128 k-points, spin-polarised) on 4 vCPUs, summing to 24 min.", "VASP, SCAN single point, 6 runs (spin-polarised): from 6.8 min (14 atoms, 5×5×5 k-mesh, light settings) to 26 min (28 atoms, 64 k-points, light settings) on 16 vCPUs, summing to 86 min.", "The learned potential PET-OMat, finite-difference Hessian to precondition DFT's relaxation, 3 runs (14 atoms): 9 to 13 s each on 4 vCPUs (Intel Xeon), summing to 33 s.", "VASP, SCAN relaxation, 2 runs (14 atoms, 5×5×5 k-mesh, spin-polarised): 14 min (3 steps) and 35 min (4 steps) on 16 vCPUs.", "VASP, SCAN relaxation (14 atoms, 200 k-points, spin-polarised, 3 steps): 18 min on 32 vCPUs (Intel Xeon).", "VASP, SCAN single point with band energies (14 atoms, 6×6×6 k-mesh, bands at 31 k-points, spin-polarised): 19 min on 16 vCPUs (AMD EPYC).", "Together these used 52 vCPU-hours."]}}